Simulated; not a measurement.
{"formula": "MgBeS2", "space_group": "I-42d", "property": "dielectric response", "method": {"name": "r²SCAN perturbation theory, at 0 K", "program": "dft", "known_error": "In our tests against measurements, in r²SCAN, electronic permittivities of main-group and closed-shell compounds were typically 4% too high (65 crystals), and static ones under 20 were 4% off (85, mostly measured at room temperature)."}, "notes": ["The indices and the reflectance, at normal incidence, hold well below the gap and above the vibrations, and the polarisability is by Clausius and Mossotti's relation. A single permittivity is a mean over directions, and the single index and the reflectance follow from the mean electronic permittivity. The principal indices are listed lowest first, and the birefringence is their spread.", "Tensors have x along a and y in the plane of a and b, and a Born tensor is that of the atom at its site's listed position, with a row for each direction of the field.", "The listed frequencies are harmonic, at Γ and transverse, with each degenerate set given once. Stability away from Γ wasn't calculated.", "The static permittivity is for a cell that keeps its shape, so it leaves out any part from a piezoelectric strain.", "The remaining notes are on the crystal's structure and ground state.", "The gap in r²SCAN is typically 20 to 30% too narrow, by our tests."], "values": {"static_permittivity": 7.19, "electronic_permittivity": 4.36, "ionic_permittivity": 2.83, "refractive_index": 2.09, "principal_refractive_indices": [2.087, 2.089, 2.089], "birefringence": 0.002, "reflectance_below_the_gap": 0.124, "electronic_polarisability_Å3_per_formula_unit": 9.16, "static_permittivity_tensor": [[7.07, 0, 0], [0, 7.07, 0], [0, 0, 7.44]], "electronic_permittivity_tensor": [[4.36, 0, 0], [0, 4.36, 0], [0, 0, 4.36]], "born_charges_e": [{"site": "Mg", "mean": 1.96, "tensor": [[2.02, 0.04, 0], [-0.04, 2.02, 0], [0, 0, 1.83]]}, {"site": "Be", "mean": 1.76, "tensor": [[1.7, -0.05, 0], [0.05, 1.7, 0], [0, 0, 1.87]]}, {"site": "S", "mean": -1.86, "tensor": [[-1.8, 0, 0], [0, -1.92, 0.3], [0, 0.28, -1.85]]}], "infrared_active_frequencies_cm-1": [156, 201, 240, 348, 352, 355, 465, 477, 520], "permittivity_that_each_adds": [0.0, 0.19, 0.21, 0.28, 0.55, 0.18, 0.3, 0.56, 0.56], "other_optical_frequencies_cm-1": [203, 292, 301, 334, 367, 538], "highest_polar_longitudinal_frequency_cm-1": 590}, "structure": {"cell": {"a": 5.361, "c": 10.105}, "sites": [["Mg", "4a", 0, 0, 0], ["Be", "4b", 0, 0, 0.5], ["S", "8d", 0.2986, 0.25, 0.125]], "relaxed_in": "r²SCAN", "starting_structure": "a calculated one from the Alexandria database"}, "ground_state": {"method": "r²SCAN", "program": "dft", "energy_above_hull_meV_per_atom": 63, "magnetic_order": "none"}, "notes_on_the_results": {"notes": ["Of the 2.83 that the ions add to the mean permittivity, 0.56 comes from the vibration at 520 cm⁻¹ (kinetic energy 90% Be), 0.56 from that at 477 cm⁻¹ (77% Be and 22% S) and 0.55 from that at 352 cm⁻¹ (59% Mg and 40% S). The lowest vibration that adds 0.1 or more is at 201 cm⁻¹ (45% S, 43% Mg and 13% Be), and adds 0.19. The polar vibrations' mean frequency, weighted by what each adds and taken over inverse squares, is 355 cm⁻¹.", "The lowest optical vibration's kinetic energy is 58% S and 40% Mg, and the highest one's 94% Be."]}, "run_times": {"this_property": ["r²SCAN DFPT Γ-point phonons, permittivity and Born charges with their ground state (8 atoms, 75 k-points, further k-points of its own for the field's response): 24 s on 4 vCPUs (AMD EPYC)."]}}